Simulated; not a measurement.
{"formula": "In2HfF6", "space_group": "P-3m1", "property": "relaxed structure and formation energy", "method": {"name": "r²SCAN+rVV10", "program": "dft", "known_error": "On layered crystals in our tests, it missed measured formation enthalpies by 0.08 eV per atom and volumes by 1.9% on average; but in 131 F-rich crystals, r²SCAN+rVV10, mostly without a U, made every volume smaller than the measured one, by 6% on average. Its competing phases and elements may have used any of our builds. Put on one zero, their energies agreed within 0.13 meV per atom in nine of ten, but about one magnetic run in fifty ended in another state."}, "notes": ["The values with spin–orbit coupling rest on a further run, with no atom moved. All the others leave it out.", "The hull is built from a list of measured and predicted phases of these elements, in the same method. Most of those were relaxed by a learned potential and then loosely by DFT, which in a few left the potential's cell as it was.", "In our tests the cohesive energies of 22 transition metals missed by 0.4 eV per atom on average, and a compound carries its elements' errors in proportion.", "The formation energy is relative to fcc In, hcp Hf and F₂ molecules."], "caution": "Some of these results are doubtful; see the notes after them.", "structure": {"cell": {"a": 5.722, "c": 6.369}, "sites": [["In", "2d", "1/3", "2/3", 0.4284], ["Hf", "1a", 0, 0, 0], ["F", "6i", 0.1637, 0.8363, 0.1833]], "relaxed_in": "r²SCAN+rVV10", "before_relaxation": {"source": "a calculated one, made by putting other elements into a structure from the Materials Project or the Crystallography Open Database and relaxing it with the learned potential PET-OMat", "space_group": "P-3m1", "cell": {"a": 6.07, "c": 6.411}, "sites": [["In", "2d", "1/3", "2/3", 0.413], ["Hf", "1a", 0, 0, 0], ["F", "6i", 0.1557, 0.8443, 0.1818]]}}, "values": {"formation_energy_eV_per_atom": -3.067, "energy_above_hull_meV_per_atom": 66, "cohesive_energy_eV_per_atom": 4.99, "band_gap_eV": 1.05, "gap_is_direct": false, "least_direct_gap_eV": 2.24, "density_g_per_cm3": 4.8, "volume_Å3_per_atom": 20.07, "magnetic_order": "none", "formation_energy_with_spin_orbit_eV_per_atom": -3.062, "band_gap_with_spin_orbit_eV": 1.04, "least_direct_gap_with_spin_orbit_eV": 2.08, "dimensions_of_bonding": 2, "is_polar": false, "nearest_neighbours_Å": {"Hf–F": 2.0, "In–F": 2.29}, "neighbours": {"In": "3 F at 2.29 Å [InF₃ trigonal pyramid]", "Hf": "6 F at 2.00 Å [HfF₆ octahedron]", "F": "1 Hf at 2.00 Å and 1 In at 2.29 Å (Hf–F–In 173°)"}, "shortest_distances_of_other_pairs_Å": {"In–In": 3.43}, "lowest_mixture_of_other_formulas": [{"formula": "InHf3F15", "space_group": "R-3c", "share_of_atoms": 0.704, "formation_energy_eV_per_atom": -3.855, "structure_is_by_analogy": true}, {"formula": "InF2", "space_group": "C2/c", "share_of_atoms": 0.167, "formation_energy_eV_per_atom": -2.52, "structure_is_from": "Alexandria"}, {"formula": "In", "share_of_atoms": 0.13}], "energy_above_that_mixture_meV_per_atom": 66}, "notes_on_the_results": {"notes": ["A learned potential took the relaxation's first steps, and DFT finished it. Its relaxation looked for no distortion of lower symmetry, except any that an order of spins or orbitals brings. A separate calculation of its harmonic phonons, in the same method, gave an imaginary mode. That may mean that the crystal would distort at 0 K. These values are for the structure as given.", "Through its 3 F, In shares corners with 3 Hf. Through its 6 F, Hf shares corners with 6 In.", "The strongest bonds, judged by their lengths, form layers, and the shortest contact between those is In–In at 3.43 Å.", "Another structure of this formula, one from Alexandria in space group C2/m, lies 3 meV per atom below the crystal, which counts as a tie, and its volume is about 10% smaller.", "No moments survive from a start with parallel spins.", "The band gap is indirect, from Γ to K. The least direct gap lies at Γ.", "At its size, the gap in r²SCAN+rVV10 is typically 20 to 40% too narrow, by our tests, and can be under half the real one."]}, "run_times": {"relaxation_and_ground_state": ["r²SCAN+rVV10 single point, 2 runs (9 atoms): 6 s (36 k-points) and 14 s (4×4×4 k-mesh, spin-polarised) on 4 vCPUs (AMD EPYC).", "r²SCAN+rVV10 relaxation (9 atoms, 4×4×4 k-mesh, 7 steps): 14 s on 4 vCPUs (AMD EPYC).", "r²SCAN+rVV10 relaxation (9 atoms, 288 k-points, 2 steps): 7 s on 16 vCPUs (AMD EPYC).", "r²SCAN+rVV10 single point with band energies, 2 runs (9 atoms, 4×4×4 k-mesh): 8 s (bands at 16 k-points) and 15 s (bands at 76 k-points) on 4 vCPUs (AMD EPYC).", "r²SCAN+rVV10+SOC single point with band energies (9 atoms, 36 k-points, bands at 10 k-points): 4 s on 16 vCPUs (AMD EPYC).", "Together these used 6.7 vCPU-minutes."]}}